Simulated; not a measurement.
{"formula": "Rh5IrGa6", "space_group": "Immm", "property": "electric field gradients and quadrupole couplings", "method": {"name": "r²SCAN", "program": "dft", "known_error": "In our tests on 74 crystals, 83 quadrupole couplings of various elements lay typically 10% from the measured ones, and within 25% four times in five, though small ones can be far off."}, "notes": ["Spin–orbit coupling is left out, which can move the gradients at and beside Ir. In our tests it moved some heavy elements' by next to nothing, and Bi's in Bi₂Se₃ by over half."], "caution": "Some of these results are doubtful; see the notes after them.", "structure": {"cell": {"a": 4.257, "b": 6, "c": 12.771}, "sites": [["Rh", "2a", 0, 0, 0], ["Rh", "4i", 0, 0, 0.334], ["Rh", "4j", 0.5, 0, 0.1675], ["Ir", "2d", 0.5, 0, 0.5], ["Ga", "4h", 0, 0.252, 0.5], ["Ga", "8l", 0, 0.249, 0.1672]], "relaxed_in": "r²SCAN", "starting_structure": "a calculated one from the Alexandria database"}, "values": {"sites": null}, "ground_state": {"method": "r²SCAN", "program": "dft", "energy_above_hull_meV_per_atom": 0, "magnetic_order": "none"}, "notes_on_the_results": {"notes": ["The gradients are for atoms at rest. Vzz is the tensor's principal value of largest size, in 10²¹ V/m², and η its asymmetry. C_Q is the size of eQVzz/h, for ¹⁹¹Ir, which has spin 3/2 and Q = +816 mb (Stone, IAEA, INDC(NDS)-0833, 2021). A site's number counts its element's sites in the structure's order. None is given as a value, since a gradient at Ir didn't settle.", "The gradient at Ir didn't settle, since its Vzz of about −1.07 changes by 0.63 on a coarser mesh of k-points.", "Vzz at other sites: Rh1 +0.36, Rh2 −0.60, Rh3 +0.32, Ga1 −0.74 (with η = 0.91, so of unsure sign), Ga2 −0.69. Vzz at Rh is unsure, since it changes much with the k-points.", "At another element's site that isn't called unsure, a coarser mesh of k-points may change the gradient by up to a quarter, or by 0.04 × 10²¹ V/m² where it is small."]}, "run_times": {"this_property": ["r²SCAN single point with electric field gradients (12 atoms, 1,125 k-points, 800 eV cutoff): 58 s on 16 vCPUs (AMD EPYC).", "r²SCAN single point with electric field gradients (12 atoms, 540 k-points, 800 eV cutoff): 1.7 min on 4 vCPUs (AMD EPYC).", "Together these used 22 vCPU-minutes."]}}